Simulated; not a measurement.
{"formula": "EuAuP", "space_group": "P6_3/mmc", "property": "Mössbauer parameters", "of": {"nucleus": "197Au"}, "method": {"name": "r²SCAN", "program": "dft", "known_error": "Those of linear gold(I) were 11 to 38% too small, and those of square-planar gold(III) up to 1.9 mm/s off, most of all where the measured one is near zero. These runs use the DFT code's usual PAW data, as the ground state did."}, "notes": ["The hyperfine field rests on the calculated magnetic order, leaves out its orbital and dipolar parts, which can be as large, and isn't given as a value. It has hardly been tested at this nucleus, and may be several times off.", "Spin–orbit coupling is left out, which can move the gradients at and beside Eu and Au. In our tests it moved some heavy elements' by next to nothing, and Bi's in Bi₂Se₃ by over half.", "The gradients are those of the magnetic state, whose order, uneven filling of the orbitals or slight distortion can give a site a gradient or an asymmetry that the structure's symmetry forbids.", "The line was fitted to shifts from −1.47 to +2.45 mm/s, so one outside that range may be further off.", "The remaining notes are on the crystal's structure and ground state.", "r²SCAN puts Eu's filled 4f levels too high, which narrows the gap of a compound of divalent Eu or closes it, and its volume can be 5% too small.", "r²SCAN can choose the wrong magnetic order in a metal."], "values": {"sites": {"Au": {"isomer_shift_mm_per_s": null, "quadrupole_splitting_mm_per_s": 4.77, "Vzz_1e21_V_per_m2": 45.0, "asymmetry": 0, "Vzz_axis": "along c", "contact_hyperfine_field_T": null}}}, "structure": {"cell": {"a": 4.292, "c": 8.288}, "sites": [["Eu", "2a", 0, 0, 0], ["Au", "2c", "1/3", "2/3", 0.25], ["P", "2d", "1/3", "2/3", 0.75]], "relaxed_in": "r²SCAN", "starting_structure": "a measured one from the Crystallography Open Database"}, "ground_state": {"method": "r²SCAN", "program": "dft", "energy_above_hull_meV_per_atom": 0, "magnetic_order": "ferromagnetic"}, "notes_on_the_results": {"notes": ["The parameters are for atoms at rest. Velocities are for the γ ray of 77.3 keV. The splitting has the sign of eQVzz, for the ground level's tabulated quadrupole moment Q of +547 mb (Stone, IAEA, INDC(NDS)-0833, 2021).", "At Au the isomer shift comes out as +3.46 mm/s.", "At Au the calculation gives a contact hyperfine field of −7.5 T, counted as positive along the crystal's net spin moment.", "By Löwdin's projections in the DFT code, Au's d orbitals hold 9.57 electrons, and dxy + dx²−y² − (dxz + dyz)/2 − dz² is −0.05, with z along the axis of Vzz. These counts move charge from anions to cations, so they compare only between sites with like neighbours, and to about 0.03 electron. A positive imbalance makes Vzz more positive, but uneven p orbitals, which aren't counted, often outweigh it.", "The isomer shift is against a source in Pt, from the density at the nucleus by a straight line that is fitted to the measured shifts of 12 sites. It misses those by nearly a fifth of their range, so the shift isn't given as a value."]}, "run_times": {"this_property": ["r²SCAN single point with electric field gradients (6 atoms, 3,610 k-points, spin-polarised): 4.3 min on 4 vCPUs (Intel Xeon).", "r²SCAN single point with electric field gradients on a coarser k-mesh as a check (6 atoms, 1,800 k-points, spin-polarised): 1.7 min on 4 vCPUs (Intel Xeon).", "r²SCAN single point (6 atoms, 864 k-points, spin-polarised): 46 s on 4 vCPUs (AMD EPYC).", "Together these used 27 vCPU-minutes."]}}